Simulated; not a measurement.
{"formula": "K3PaBr6", "space_group": "P2_1/c", "property": "refractive index and optical absorption", "method": {"name": "r²SCAN+rVV10 by independent particles, moved to HSE06's gap, without excitons, local fields, phonons or spin–orbit coupling", "program": "dft", "known_error": "We have no test on magnets, and in our tests on 54 other crystals with direct gaps over 1.2 eV, it missed the refractive index measured below the gap by 3% on average."}, "notes": ["Spin–orbit coupling, which is left out, splits a partly filled f shell, and may change the gap and this spectrum markedly.", "The onsets share the error of HSE06's gap. We have no test on such magnets, and in our tests on four magnetic dioxides of actinides HSE06 missed the measured gap by 0.3 eV on average.", "The remaining notes are on the crystal's structure and ground state.", "Few compounds of Pa have been made, so a missing competing phase is likelier than usual.", "A partly filled 5f shell has several states in r²SCAN, and a calculation can end in one that is up to 0.1 eV per atom above the lowest, with another gap and another ranking of the magnetic orders.", "r²SCAN puts the filled 5f levels of protactinium too high and the empty ones too low, so the real gap may be much wider than r²SCAN's, as it was by 1.5 to 2 eV in our tests of three dioxides.", "With spin–orbit coupling a gap in r²SCAN+rVV10 is usually too narrow, so it needn't be nearer the real one than the gap without.", "r²SCAN+rVV10 can choose the wrong magnetic order, or give one to a crystal that really has none."], "caution": "The crystal's structure or ground state is in some doubt; see the notes after the results.", "structure": {"cell": {"a": 7.628, "b": 8.483, "c": 13.213, "beta": 122.35}, "sites": [["K", "2a", 0, 0, 0], ["K", "4e", 0.2011, 0.0952, 0.7416], ["Pa", "2d", 0.5, 0, 0.5], ["Br", "4e", 0.1245, 0.174, 0.439], ["Br", "4e", 0.2622, 0.7042, 0.4203], ["Br", "4e", 0.4098, 0.0617, 0.2586]], "relaxed_in": "r²SCAN+rVV10", "starting_structure": "a calculated one from the Alexandria database"}, "values": {"refractive_index_at_long_wavelengths": 1.74, "electronic_permittivity": 3.03, "refractive_index_at_589_nm": 1.58, "refractive_index_at_589_nm_by_polarisation": {"perpendicular to the bc plane": 1.45, "along b": 1.65, "along c": 1.64}, "birefringence_at_long_wavelengths": 0.011, "birefringence_at_589_nm": 0.195, "abbe_number": null, "onset_of_direct_absorption_at_1_per_μm_eV": 1.83, "onset_above_band_gap_eV": 0.11, "onset_of_direct_absorption_at_10_per_μm_eV": 6.36, "direct_absorption_at_589_nm_per_μm": 6.6, "efficiency_of_an_ideal_solar_cell_0.5_μm_thick_by_direct_absorption_percent": 13.8}, "ground_state": {"method": "r²SCAN+rVV10", "program": "dft", "energy_above_hull_meV_per_atom": 54, "magnetic_order": "ferromagnetic", "kind_of_order_is_decided_in_this_method": false}, "notes_on_the_results": {"notes": ["Every transition is moved up by 0.92 eV, which makes the least direct gap 1.72 eV, as in HSE06. That is also its band gap.", "The transition across r²SCAN+rVV10's least direct gap, at Γ, is weak: its Kane energy 2|p|²/m is 0.03 eV, as a mean over polarisations. That is summed over the 4 transitions within about 0.03 eV of the lowest. No transition at that point up to 3.0 eV higher has a mean Kane energy of 1 eV.", "The polarisations' onsets lie close together: their spread, from where one reaches 1 per μm to where all do, is 0.02 eV.", "Up to 9 eV, the mean ε₂, smoothed, has peaks of 1.1 at 2.0 eV and 4.1 at 7.3 eV.", "Light of 589 nm lies above the direct gap, so the index there is the real part of a complex one, which we haven't tested and which can change fast with the wavelength. The mean index doesn't rise from 656 nm to 486, where it is 2.07 and 1.69, so it has no Abbe number.", "Sunlight (AM1.5G) offers 22.0 mA/cm² above the band gap of 1.72 eV, of which a film 500 nm thick on a mirror, with no reflection at its front, absorbs 10.7. With only the radiative loss of a perfect absorber with that gap, a film's efficiency would be 13.8%. That is as uncertain as the absorption near the edge.", "The shift exceeds the gap that it corrects, so the strength of the absorption near the edge is uncertain. Where that absorption is strong, the index is uncertain too, even at long wavelengths. In a magnet one shift for all transitions is crude, and those within an ion's own shell, which colour many such crystals, are missing. With Pa, spin–orbit coupling could lower the edge by as much as 1.2 eV. If p, d or f levels of Pa form a band edge, spin–orbit coupling mixes them, which can brighten a weak or forbidden transition, though not one that parity forbids. r²SCAN+rVV10 misplaces the f levels of Pa, so the transitions from or to them are unreliable.", "The remaining notes are on the crystal's structure and ground state.", "The ground state's moments on protactinium are the spins alone, without the orbital moments that spin–orbit coupling brings. The real moments on protactinium, and their order, may be quite different, or they may vanish.", "The magnetic order is undecided, since the lowest states are too close to rank with confidence. The spins lie 7.6 Å or more apart and hardly couple, so they would be paramagnetic at all but the lowest temperatures."]}, "run_times": {"this_property": ["HSE06 single point with band energies, 2 runs (20 atoms, 12 k-points, bands at 3 k-points, spin-polarised): 8.7 to 8.9 min each on 32 vCPUs.", "PBEsol+U single point, 2 runs (20 atoms, 4 k-points, spin-polarised): 18 s to 5.1 min each on 4 vCPUs (Intel Xeon).", "PBEsol+U search for the lowest filling of the orbitals (20 atoms, 4 k-points, spin-polarised, light settings): 4.2 min on 4 vCPUs (Intel Xeon).", "r²SCAN+rVV10 single point with independent-particle optics, with its SCF unconverged (20 atoms, 60 k-points, 146 empty bands, spin-polarised): 3.2 min on 16 vCPUs (AMD EPYC).", "r²SCAN+rVV10 single point with independent-particle optics (20 atoms, 60 k-points, 146 empty bands, spin-polarised): 20 min on 32 vCPUs (AMD EPYC).", "r²SCAN+rVV10 single point with independent-particle optics (20 atoms, 60 k-points, 1 k-point for the optics, 58 empty bands, spin-polarised): 5.6 min on 16 vCPUs (AMD EPYC).", "Together these used 23 vCPU-hours."]}}